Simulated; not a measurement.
{"formula": "Pd5AlGe", "space_group": "P4/mmm", "property": "relaxed structure and formation energy", "method": {"name": "r²SCAN", "program": "dft", "known_error": "On alloys and other crystals with few anions or none in our tests, it missed measured formation enthalpies by 0.05 eV per atom and volumes by 1.5% on average. Its competing phases and elements may have used one too. Put on one zero, their energies agreed within 0.13 meV per atom in nine of ten, but about one magnetic run in fifty ended in another state."}, "notes": ["A learned potential took the relaxation's first steps, and DFT finished it. No distortion of lower symmetry was looked for, except any that an order of spins or orbitals brings, so the crystal may be unstable against one.", "The hull is built from a list of measured and predicted phases of these elements, in the same method. Most of those were relaxed by a learned potential and then loosely by DFT, which in a few left the potential's cell as it was.", "In our tests the cohesive energies of 22 transition metals missed by 0.4 eV per atom on average, and a compound carries its elements' errors in proportion.", "The states at the Fermi level are averaged over about 0.1 eV.", "A label such as Pd1 counts that element's sites, in the structure's order.", "The formation energy is relative to fcc Pd (ferromagnetic in r²SCAN, unlike the real metal; the moments lower that metal by about 10 meV per Pd atom), fcc Al and diamond Ge.", "Our list of phases has no other structure of this formula, so none was compared."], "values": {"formation_energy_eV_per_atom": -0.589, "energy_above_hull_meV_per_atom": 17, "cohesive_energy_eV_per_atom": 4.59, "band_gap_eV": 0.0, "states_at_fermi_level_per_eV_per_atom": 0.26, "unenhanced_sommerfeld_coefficient_mJ_per_K2_per_mol_of_atoms": 0.61, "density_g_per_cm3": 9.81, "volume_Å3_per_atom": 15.28, "magnetic_order": "none", "dimensions_of_bonding": 3, "is_polar": false, "nearest_neighbours_Å": {"Pd–Ge": 2.5, "Pd–Al": 2.73, "Pd–Pd": 2.73}, "neighbours": {"Pd1": "8 Pd at 2.73 Å and 4 Al at 2.81 Å [cuboctahedron]", "Pd2": "2 Ge at 2.50 Å, 7 Pd (2 at 2.73, 4 at 2.81 and 1 at 3.03 Å) and 2 Al at 2.73 Å", "Al": "12 Pd (8 at 2.73 and 4 at 2.81 Å) [cuboctahedron]", "Ge": "8 Pd at 2.50 Å [cube]"}, "shortest_distances_of_other_pairs_Å": {"Al–Al": 3.97, "Ge–Ge": 3.97}, "lowest_mixture_of_other_formulas": [{"formula": "Pd3Ge", "space_group": "Pnma", "share_of_atoms": 0.571, "formation_energy_eV_per_atom": -0.439, "structure_is_by_analogy": true}, {"formula": "Pd2Al", "space_group": "Pnma", "share_of_atoms": 0.429, "formation_energy_eV_per_atom": -0.828, "structure_is_from": "the Materials Project"}], "energy_above_that_mixture_meV_per_atom": 17}, "structure": {"cell": {"a": 3.968, "c": 6.791}, "sites": [["Pd", "1a", 0, 0, 0], ["Pd", "4i", 0, 0.5, 0.2769], ["Al", "1c", 0.5, 0.5, 0], ["Ge", "1b", 0, 0, 0.5]], "relaxed_in": "r²SCAN", "before_relaxation": {"source": "a calculated one from the Alexandria database", "space_group": "P4/mmm", "cell": {"a": 4.005, "c": 6.846}, "sites": [["Pd", "1a", 0, 0, 0], ["Pd", "4i", 0, 0.5, 0.2771], ["Al", "1c", 0.5, 0.5, 0], ["Ge", "1b", 0, 0, 0.5]]}}, "notes_on_the_results": {"notes": ["The relaxed crystal is itself among the listed phases, one from Alexandria.", "No lower state came from starting with parallel spins."]}, "run_times": {"relaxation_and_ground_state": ["The learned potential PET-MAD, first guess at the structure, which DFT may not use (7 atoms): 21 s on 4 vCPUs (AMD EPYC).", "r²SCAN single point, 5 runs (7 atoms): from 7 s (294 k-points, light settings) to 12 s (810 k-points) on 4 vCPUs (AMD EPYC), summing to 49 s.", "r²SCAN relaxation (7 atoms, 384 k-points, 7 steps): 21 s on 4 vCPUs (AMD EPYC).", "r²SCAN relaxation (7 atoms, 810 k-points, 6 steps): 12 s on 16 vCPUs (AMD EPYC).", "r²SCAN single point with band energies (7 atoms, 392 k-points, bands at 205 k-points): 18 s on 4 vCPUs (AMD EPYC).", "Together these used 10 vCPU-minutes."]}}